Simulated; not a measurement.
{"formula": "Cs2HgPu3O12", "space_group": "P-1", "property": "magnetic ground state among collinear orders", "method": {"name": "r²SCAN+U (U = 1 eV on Pu)", "program": "dft", "known_error": "Our tests don't give its error for the magnetic order of a compound of Np or Pu, and it can choose the wrong order, or give one to a crystal that really has none."}, "notes": ["The moments are spins alone, and a site's is that within a sphere whose radius is about 0.4 of its atom's shortest bond.", "A label such as Pu1 counts that element's sites, in the structure's order.", "The values with spin–orbit coupling rest on a further run, with no atom moved and the spins started along c. All the others leave it out. A small change in an actinide's spin doesn't show that the coupling matters little.", "The moments on plutonium are the spins alone, without the orbital moment, which opposes the spin and is usually as large or larger. The real moments on plutonium, and their order, may be quite different, or they may vanish.", "With spin–orbit coupling a gap in r²SCAN+U is usually too narrow, so it needn't be nearer the real one than the gap without.", "With a U, an order of the f orbitals can distort a crystal far more than it really does."], "caution": "Some of these results are doubtful; see the notes after them.", "structure": {"cell": {"a": 7.518, "b": 7.589, "c": 7.616, "alpha": 62.67, "beta": 62.89, "gamma": 63.41}, "sites": [["Cs", "2i", 0.3705, 0.392, 0.3673], ["Hg", "1a", 0, 0, 0], ["Pu", "1b", 0, 0, 0.5], ["Pu", "1c", 0, 0.5, 0], ["Pu", "1d", 0.5, 0, 0], ["O", "2i", 0.0433, 0.6701, 0.6977], ["O", "2i", 0.0811, 0.6935, 0.0518], ["O", "2i", 0.187, 0.0117, 0.5721], ["O", "2i", 0.2646, 0.8974, 0.229], ["O", "2i", 0.2938, 0.3388, 0.9301], ["O", "2i", 0.4362, 0.9708, 0.8172]], "relaxed_in": "r²SCAN+U (U = 1 eV on Pu)", "starting_structure": "a calculated one from the Alexandria database"}, "values": {"magnetic_order": "ferromagnetic", "kind_of_order_is_decided_in_this_method": false, "net_moment_μB_per_formula_unit": 4.0, "magnetisation_T": 0.14, "site_moments_μB": {"Pu1": 1.65, "Pu2": 1.26, "Pu3": 1.05, "O1": -0.1, "O5": -0.09, "O4": -0.11, "O6": -0.06, "O3": -0.11, "O2": -0.08}, "with_spin_orbit": {"sizes_of_spin_moments_μB": {"Pu": {"from": 1.01, "to": 1.51}}, "net_spin_moment_μB_per_formula_unit": 3.8}, "without_it_on_the_same_k_points": {"sizes_of_spin_moments_μB": {"Pu": {"from": 1.05, "to": 1.65}}, "net_spin_moment_μB_per_formula_unit": 4.0}, "list_of_orders": [{"order": "parallel spins", "energy_meV_per_magnetic_atom": 0}, {"order": "spins opposed in none of the Pu1–Pu3 pairs at 3.95 Å, none of the Pu1–Pu2 pairs at 3.95 Å, none of the Pu2–Pu3 pairs at 3.97 Å, all at 6.43 Å and all of the Pu1–Pu3 pairs at 6.46 Å", "energy_meV_per_magnetic_atom": 0.0}, {"order": "spins opposed in none of the Pu1–Pu3 pairs at 3.95 Å, half of the Pu1–Pu2 pairs at 3.95 Å, half of the Pu2–Pu3 pairs at 3.97 Å, half at 6.43 Å and all of the Pu1–Pu3 pairs at 6.46 Å", "energy_meV_per_magnetic_atom": 2.3}, {"order": "spins opposed in all of the Pu1–Pu3 pairs at 3.95 Å, none of the Pu1–Pu2 pairs at 3.95 Å, all of the Pu2–Pu3 pairs at 3.97 Å, none at 6.43 Å and none of the Pu1–Pu3 pairs at 6.46 Å", "energy_meV_per_magnetic_atom": 5.9}]}, "ground_state": {"method": "r²SCAN+U", "program": "dft", "energy_above_hull_meV_per_atom": 40}, "notes_on_the_results": {"notes": ["By their coarse meshes of k-points, the list's energies can be several meV off.", "The crystal's relaxation moved far from the starting structure.", "The crystal's relaxation began in space group R-3m with 18 atoms in the primitive cell, and didn't keep that symmetry.", "The magnetic order is undecided, since the lowest states are too close to rank with confidence. One of them has opposed spins and no net moment, and the values are for another.", "This is the lowest state found from 21 collinear starts. The list's distances and energies, per Pu, are from rougher runs with fewer k-points, on the structure relaxed from parallel spins. With the full k-points, and relaxed only where that promised a gain, the best other state lies 0.1 meV per Pu higher. The gap depends on the order: in r²SCAN+U and on the same k-points, another state, with opposed spins and no net moment, has a gap that is 0.06 eV wider. In the rougher runs, an opposed order at +2.4 meV per Pu has a gap in r²SCAN+U that is 0.13 eV wider than parallel spins'. The list leaves out further states, from +2.4 up.", "The electrons with a U may settle in several states, and this is the lowest that a search found in this cell. The orbitals with a U have less symmetry than the starting structure, and the atoms were free to follow."]}}